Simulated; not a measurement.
{"formula": "VRhPdAu", "space_group": "P4mm", "property": "Bader charges", "method": {"name": "r²SCAN, with Bader's analysis of the density", "program": "our DFT code", "known_error": "In our tests on over 100 crystals, our DFT code's and VASP's mean charges of an element differed by 0.01 e in the median, and by about 0.3 e at most, in perchlorates, where our DFT code's match a calculation with all the electrons."}, "notes": ["A Bader charge is not an oxidation state: in a salt it's usually smaller, and in an alloy it also counts how the atoms share the space.", "Our own script averages the atoms' charges, and gives any maximum of the density on a bond between two like atoms of a non-metal or metalloid to those atoms.", "Electrons between the atoms, as in an electride, count as an atom's unless the density has a maximum there.", "The values leave out spin–orbit coupling.", "The remaining notes are on the crystal's structure and ground state.", "r²SCAN can give a metal moments that are too large, or that the real one lacks, and can choose the wrong order."], "caution": "The crystal's structure or ground state is in some doubt; see the notes after the results.", "structure": {"cell": {"a": 2.794, "c": 7.676}, "sites": [["V", "1a", 0, 0, 0], ["Rh", "1b", 0.5, 0.5, 0.2061], ["Pd", "1b", 0.5, 0.5, 0.7611], ["Au", "1a", 0, 0, 0.4851]], "relaxed_in": "r²SCAN", "starting_structure": "a calculated one from the Alexandria database"}, "values": {"mean_charges_e": {"V": 1.18, "Rh": -0.55, "Pd": -0.45, "Au": -0.18}, "mean_basin_volumes_Å3": {"V": 9.6, "Rh": 16.1, "Pd": 16.6, "Au": 17.7}}, "ground_state": {"method": "r²SCAN", "program": "our DFT code", "energy_above_hull_meV_per_atom": 48, "magnetic_order": "antiferromagnetic", "kind_of_order_is_decided_in_this_method": false}, "notes_on_the_results": {"notes": ["The remaining notes are on the crystal's structure and ground state.", "The magnetic order is undecided, since the lowest states are too close to rank with confidence."]}, "run_times": {"this_property": ["Our DFT code, r²SCAN single point with Bader charges (8 atoms, 1,728 k-points, spin-polarised): 54 s on 16 vCPUs (AMD EPYC)."]}}